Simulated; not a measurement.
{"formula": "Ba2CaWO6", "space_group": "R-3", "property": "effective masses", "method": {"name": "r²SCAN without spin–orbit coupling or phonons, as the bare bands' conductivity masses, averaged over each edge's carriers at 300 K", "program": "The DFT code and BoltzTraP2 26.3.1", "known_error": "We have no test on bands as narrow as its holes', whose masses depend strongly on the functional, and whose real carriers often hop as small polarons, while in our tests the electrons' masses of 12 semiconductors were 8% off HSE06's."}, "notes": ["A carrier's mass is the harmonic mean over directions.", "The distance to the next band is the least at one k-point, among the states within 0.1 eV of the edge.", "Coordinates of k are in the reciprocal axes of the conventional cell.", "The remaining notes are on the crystal's structure and ground state.", "In a wide-gap oxide of Ti, V, Nb, Ta, Mo or W, the gap in r²SCAN is typically 0 to 15% below the measured edge of absorption, by our tests."], "structure": {"cell": {"a": 5.952, "c": 14.505}, "sites": [["Ba", "6c", 0, 0, 0.2502], ["Ca", "3a", 0, 0, 0], ["W", "3b", 0, 0, 0.5], ["O", "18f", 0.03, 0.4844, 0.2432]], "relaxed_in": "r²SCAN", "starting_structure": "a calculated one from the Alexandria database"}, "values": {"electron_mass_mₑ": 0.9, "electron_density_of_states_mass_mₑ": 2.2, "effective_density_of_conduction_states_at_300_K_per_cm3": 8.5e+19, "conduction_bottom_at": "zone-boundary point k = (0, 0.5, 1)", "distance_to_the_next_conduction_band_eV": 0.86, "hole_mass_mₑ": 3.2, "hole_masses_by_direction_mₑ": {"in the ab plane": 3.1, "along c": 3.3}, "hole_density_of_states_mass_mₑ": 12, "effective_density_of_valence_states_at_300_K_per_cm3": 1.1e+21, "valence_top_at": "zone-boundary point k = (0, 0.5, 1)", "distance_to_the_next_valence_band_eV": 0.0}, "ground_state": {"method": "r²SCAN", "program": "dft", "energy_above_hull_meV_per_atom": 0, "magnetic_order": "none"}, "run_times": {"this_property": ["r²SCAN single point with band energies (10 atoms, 4×4×4 k-mesh, bands at 60 k-points): 10 s on 4 vCPUs (AMD EPYC).", "r²SCAN single point with band energies, 4 runs (10 atoms, 4×4×4 k-mesh): from 7 s (bands at 262 k-points) to 12 s (bands at 320 k-points) on 16 vCPUs (AMD EPYC), summing to 38 s.", "BoltzTraP2, band interpolation and Boltzmann transport (10 atoms, 9 bands, 574 irreducible k-points): 10 s on 4 vCPUs (AMD EPYC).", "Together these used 11 vCPU-minutes."]}}